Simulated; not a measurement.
{"formula": "Sr3Fe2CmO8", "space_group": "Amm2", "property": "magnetic ground state among collinear orders", "method": {"name": "r²SCAN+U (U = 2.5 eV on Fe)", "program": "dft", "known_error": "On oxides and halides with a U in our tests, it told rightly whether a magnet has a net moment or is an antiferromagnet in 158 of 184, missed measured ordered moments by 0.3 μB on average, and gave an order to 10 of 11 that really have none."}, "notes": ["The moments are spins alone, and a site's is that within a sphere whose radius is about 0.4 of its atom's shortest bond.", "A label such as Fe1 counts that element's sites, in the structure's order.", "The values with spin–orbit coupling rest on a further run, with no atom moved and the spins started along c. All the others leave it out.", "Nearly all the compounds of Cm from which the hull is built are copies of like elements' compounds, so a missing competing phase is likelier than usual.", "In our tests on oxides, the gap in r²SCAN with a U missed measured ones by 0.5 eV on average, and was about as often too wide as too narrow."], "caution": "Some of these results are doubtful; see the notes after them.", "values": {"magnetic_order": "antiferromagnetic", "kind_of_order_is_decided_in_this_method": false, "net_moment_μB_per_formula_unit": 0.0, "site_moments_μB": {"Fe1": [3.79, -3.79], "Fe2": [3.51, -3.51], "Cm": [6.31, -6.31], "O1": [0.12, -0.12], "O2": [0.07, -0.07], "O3": [0.17, -0.17], "O4": [0.09, -0.09], "O5": [0.11, -0.11]}, "with_spin_orbit": {"sizes_of_spin_moments_μB": {"Fe": {"from": 3.51, "to": 3.79}, "Cm": 6.13, "O": {"from": 0.07, "to": 0.18}}}, "without_it_on_the_same_k_points": {"sizes_of_spin_moments_μB": {"Fe": {"from": 3.51, "to": 3.79}, "Cm": 6.31, "O": {"from": 0.07, "to": 0.18}}}, "list_of_orders": [{"order": "the ground state's order (spins opposed in all of the Cm–Fe2 pairs at 3.21 Å, none of the Fe1–Fe2 pairs at 3.82 Å, none of the Cm–Fe2 pairs at 4.60 Å and none of the Cm–Cm pairs at 5.40 Å)", "energy_meV_per_magnetic_atom": -11.9}, {"order": "Cm opposed to Fe (spins opposed in all of the Cm–Fe2 pairs at 3.21 Å, none of the Fe1–Fe2 pairs at 3.82 Å, all of the Cm–Fe2 pairs at 4.60 Å and none of the Cm–Cm pairs at 5.40 Å)", "energy_meV_per_magnetic_atom": -11.0}, {"order": "spins opposed in none of the Cm–Fe2 pairs at 3.21 Å, none of the Fe1–Fe2 pairs at 3.82 Å, all of the Cm–Fe2 pairs at 4.60 Å and none of the Cm–Cm pairs at 5.40 Å", "energy_meV_per_magnetic_atom": -2.1}, {"order": "parallel spins", "energy_meV_per_magnetic_atom": 0}]}, "structure": {"cell": {"a": 5.406, "b": 5.396, "c": 12.675}, "sites": [["Sr", "2a", 0, 0, 0], ["Sr", "2a", 0, 0, 0.2911], ["Sr", "2b", 0.5, 0, 0.5], ["Fe", "2a", 0, 0, 0.6421], ["Fe", "2b", 0.5, 0, 0.1487], ["Cm", "2b", 0.5, 0, 0.786], ["O", "2a", 0, 0, 0.4875], ["O", "2a", 0, 0, 0.8045], ["O", "2b", 0.5, 0, 0.3099], ["O", "2b", 0.5, 0, 0.9641], ["O", "8f", 0.2586, 0.2519, 0.6481]], "relaxed_in": "r²SCAN+U (U = 2.5 eV on Fe)", "starting_structure": "a guess, made by putting other elements into another crystal's structure, with its cell estimated from like compounds, by learned potentials and a fit to DFT's volumes"}, "ground_state": {"method": "r²SCAN+U", "program": "dft", "energy_above_hull_meV_per_atom": 18}, "notes_on_the_results": {"notes": ["By their coarse meshes of k-points, the list's energies can be several meV off.", "The magnetic order is undecided, since the lowest states are too close to rank with confidence. One of them has a net moment of 2.0 μB per formula unit, and the values are for another. Spins are opposed in all of the Cm–Fe2 pairs at 3.21 Å and in all of the Cm–Fe1 pairs at 3.26 Å. The spins form alternating (110) layers, 1.9 Å apart. The pairs that O bridges at over 140° are Fe–O–Fe at 3.82 Å (178°), all parallel; Cm–O–Fe at 4.60 Å (180°), all parallel; and Cm–O–Cm at 5.40 Å (167 to 170°), all parallel.", "This is the lowest state found from 18 collinear starts. The list's distances and energies, per Fe or Cm atom, are from rougher runs with fewer k-points, on the structure relaxed from parallel spins. With the full k-points, and relaxed only where that promised a gain, this state lies 11.9 meV per Fe or Cm atom below parallel spins. Relaxing this order promised next to no gain, so its structure is the one to which the parallel start relaxed. The list leaves out further states, from +6.2 up.", "The electrons with a U may settle in several states, and this is the lowest that a search found in this cell."]}}